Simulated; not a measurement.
{"formula": "Cs3Dy3ZrS8", "space_group": "R-3m", "property": "orbital make-up of the electronic states", "method": {"name": "r²SCAN+rVV10, with Löwdin's projections of the states", "program": "our DFT code", "known_error": "In our tests on 61 crystals, our DFT code and VASP agreed within 0.05 eV on a centre and 1 point on a share nine times in ten, but another choice of orbitals often changes a share by 10 to 60% of itself, and typically moves a centre by 0.1 eV, or by 0.3 for an early metal's d and 0.7 for a metal's p."}, "notes": ["Our DFT code projects the states on free atoms' orbitals, made orthogonal by Löwdin's method, and our own script averages over energy, so counts and shares are approximate.", "A shell's centre is the mean energy of the middle 80% of its filled states, over all its element's atoms, and its marks are the means around their 10% and 90% points. Its count includes its share of the bonds, so a formally empty shell has one too.", "Energies are from the valence-band top, and states are counted down to −17 eV. A shell may have gaps between its marks, so its centre is a mean and needn't be a level. Weight in a distant band can pull a mark far out, and the centre too.", "The shares of the highest filled and the lowest empty state are means over any states that are degenerate with them. Those within 0.3 eV can differ, since a flatter band nearby can outweigh that state.", "The rest of the states lies in shells that aren't named, such as most elements' outer s, or in no orbital, as between the atoms. Most metals' empty p shells aren't projected on, so their neighbours' counts and shares take in part of that weight.", "The empty d shell of Cs isn't projected on, so the other atoms' shares take in part of that weight.", "The d shell of Dy is wide enough to take in part of the neighbours' states, so its weight in the filled states can be too high.", "These states are calculated without spin–orbit coupling, which would split Cs 5p.", "The remaining notes are on the crystal's structure and ground state.", "Dy is calculated as trivalent, with its 4f electrons held in the core, so their moment and levels are left out. Its PAW file is pslibrary's, regenerated with an added f projector that was set by agreement with VASP.", "The gap in r²SCAN+rVV10 is usually too narrow, but the 4f levels that are left out, above all Pr's and Tb's, can really lie inside a wide gap, and make the real one narrower still."], "values": {"filled_shells": {"Cs 5p": {"electrons_per_atom": 6.0, "centre_eV": -7.92, "lower_mark_eV": -8.5, "upper_mark_eV": -7.5}, "Dy 5d": {"electrons_per_atom": 1.8, "centre_eV": null, "lower_mark_eV": null, "upper_mark_eV": -1.1}, "Zr 4d": {"electrons_per_atom": 2.5, "centre_eV": null, "lower_mark_eV": null, "upper_mark_eV": -1.5}, "S 3p": {"electrons_per_atom": 4.9, "centre_eV": -1.59, "lower_mark_eV": -2.8, "upper_mark_eV": -0.5}}, "shares_within_0.3_eV_of_the_valence_band_top_percent": {"S 3p": 95, "Dy 5d": 1, "Zr 4d": 1, "the rest": 3}, "shares_within_0.3_eV_of_the_conduction_band_bottom_percent": {"Zr 4d": 44, "Dy 5d": 28, "S 3p": 11, "the rest": 16}, "shares_of_the_highest_filled_state_percent": {"S 3p": 99, "the rest": 1}, "shares_of_the_lowest_empty_state_percent": {"Zr 4d": 40, "Dy 5d": 31, "S 3p": 9, "the rest": 20}}, "structure": {"cell": {"a": 7.906, "c": 24.442}, "sites": [["Cs", "9d", 0.5, 0, 0.5], ["Dy", "9e", 0.5, 0, 0], ["Zr", "3a", 0, 0, 0], ["S", "6c", 0, 0, 0.2727], ["S", "18h", 0.1587, 0.8413, 0.0589]], "relaxed_in": "r²SCAN+rVV10", "starting_structure": "a calculated one from the Alexandria database"}, "ground_state": {"method": "r²SCAN+rVV10", "program": "our DFT code", "energy_above_hull_meV_per_atom": 4, "magnetic_order_without_4f_moments": "none"}, "notes_on_the_results": {"notes": ["Part of Dy 5d lies far down, among the s bands, which pull its lower mark down to −11.4 eV, and can pull its centre too, which comes out at −3.07 eV, so neither is given as a value.", "Part of Zr 4d lies far down, among the s bands, which pull its lower mark down to −9.1 eV, and can pull its centre too, which comes out at −2.74 eV, so neither is given as a value.", "The highest energy at which Cs 5p holds most of the states is −7.45 eV, and the next band begins 4.00 eV above that."]}, "run_times": {"this_property": ["Our DFT code, r²SCAN+rVV10 single point with density of states (15 atoms, 4×4×4 k-mesh, 9×9×9 k-mesh for the density of states): 49 s on 16 vCPUs (Intel Xeon)."]}}